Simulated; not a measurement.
{"material": "amorphous SiO₂/largely crystalline HfO₂ with an oxide layer of 75% P and 25% Ba", "family": "dipole layers between amorphous silica and largely crystalline hafnia", "design": {"dopant": "P", "codopant": "Ba", "share": 25}, "added_cations_1e14_per_cm2": {"Ba": 1.81, "P": 5.44}, "method": "Learned potentials made this structure. NEP89 quenched the two films, and PET-MAD relaxed them, and then, with every mass set to 25 u, melted the middle of the stack at 5000 K, held it at 3200 K for 4.5 ps, cooled it to 1400 K in 9 ps and then to 100 K, and relaxed it. r²SCAN at 500 eV (PAW, Γ point, dipole correction) then relaxed it for up to 12 steps, towards 0.12 eV/Å. Atoms tagged 0 stayed where the potentials put them, and those tagged 2 moved as one body. The undoped stacks' and crystalline oxides' values were calculated beforehand in the DFT code, with the same PAW files. A threshold shift is the vacuum step of a blank, which is the same stack with a layer of HfO₂, less this stack's. In trials with P alone, no chain of bonds joined the silica to the hafnia in 3 of 16 cells. The shift of such a cell is that of two separate faces with the oxide between them, and not of a bonded gate stack.", "check_against_measurements": "This method missed its check: for six elements, differences between mean shifts were 0.32 V off, where 0.25 was allowed and predicting no change gives 0.44. That supports a large change's direction, and not its size. The other quantities are unchecked. No measured shift was compared for Ba. No measured shift was compared for P.", "limits": "There is no silicon channel, gate metal or fixed charge, and the layer was put at the interface by hand. The potentials have no explicit long-range electrostatics. PET-MAD's energies favour large dipoles more than r²SCAN's do, so it probably exaggerates differences between layers. The slab's free faces can set its gap. The melt's height is fixed by an assumed volume for each oxide, which the added thickness mostly repeats.", "note": "This is one small glass. Its step scatters from glass to glass by 0.6 to 1.2 V, depending on the layer, so only the mean of many is a prediction. A state's shares are as the DFT code divides it among the atoms, and another division would give other shares.", "zero_of_the_shifts": "The blank only adds HfO₂ to HfO₂, which should shift nothing, yet its vacuum step lies 0.26 ± 0.05 V from that of the stack with no layer, for an unknown cause. So the zero of these shifts is unsure by about that much, and those from the blank were mostly more negative than the measured ones.", "threshold_shift_of_all_cells_V": {"mean": -0.817, "standard_error": 0.097, "cells": 127, "mean_from_the_stack_with_no_layer": -0.553}, "r2SCAN": {"vacuum_step_hafnia_less_silica_eV": -1.151, "slab_gap_eV": 4.402, "highest_filled_state_shares": {"O": 0.96, "Si": 0.0, "Hf": 0.04, "P": 0.0, "Ba": 0.0}, "lowest_empty_state_shares": {"O": 0.39, "Si": 0.0, "Hf": 0.6, "P": 0.0, "Ba": 0.0}, "threshold_shift_V": -0.852, "largest_force_left_eV_per_angstrom": 0.084, "dopants": {"Ba": {"effective_coordination_number": 6.47, "oxygen_bond_angstrom": 2.817, "share_of_its_oxygens_on_Si": 0.43, "share_of_its_oxygens_on_Hf": 0.5}, "P": {"effective_coordination_number": 3.89, "oxygen_bond_angstrom": 1.538, "share_of_its_oxygens_on_Si": 0.38, "share_of_its_oxygens_on_Hf": 0.5}}, "Si_O_Si_bridges": 44, "oxygens_on_one_Si": 10, "O_O_bonds": 0}, "structure_from_the_learned_potentials": {"cell_angstrom": [10.5, 10.5, 31.0], "elements": "O O Si O Si Si Si O O O O Si O O O O O O O Si O Si O Si O Si Si O O Si O Si O O O O O Si O O Si O Si Si O O Si O O O O Si Si O O O Si O Si O O O O O O O O Si O Si Si O Hf O O Hf O Hf O O Hf O Hf O O O O O Hf Hf O O Hf O O O O Hf O O Hf O O O O O O O Hf Hf O O O O Hf O Hf O Hf Hf O O Hf Hf Hf O O Hf O O Hf O Hf O O O O Hf O Hf O O O O O O O P O O O Ba O O O O P P O P O O O Ba O O P P O", "tags": "0111000110110110100101010110110110111100010001011111101100011000100111012211111112222121122112112121121111221221212222211222112122222111221121211111111111111111111111111", "positions_angstrom": [[1.367, 3.552, 9.263], [1.58, 5.053, 11.629], [6.816, 5.0, 9.73], [5.115, 3.21, 12.236], [2.68, 0.043, 7.468], [1.785, 3.06, 7.767], [7.221, 2.867, 6.152], [6.454, 8.01, 12.379], [0.089, 0.194, 11.925], [1.906, 1.447, 7.7], [6.125, 1.223, 10.731], [5.336, 7.034, 11.589], [5.672, 4.278, 8.855], [0.592, 8.834, 14.477], [4.885, 5.962, 12.745], [3.459, 10.0, 8.814], [4.845, 0.417, 12.963], [0.466, 3.497, 6.842], [2.461, 7.602, 8.794], [0.851, 1.418, 12.751], [6.526, 1.433, 5.751], [1.658, 8.204, 13.371], [8.234, 2.994, 7.504], [7.448, 0.368, 10.393], [9.153, 5.465, 6.774], [4.692, 4.412, 13.228], [6.581, 3.383, 15.587], [6.089, 9.77, 6.985], [8.573, 1.511, 10.142], [8.785, 1.907, 14.003], [8.081, 5.749, 9.093], [0.862, 9.494, 11.104], [2.178, 0.852, 13.438], [5.876, 3.805, 6.365], [8.557, 0.343, 14.453], [9.796, 3.824, 10.827], [6.06, 6.167, 10.503], [3.226, 0.071, 12.423], [10.291, 7.312, 8.087], [7.688, 7.738, 7.562], [4.943, 3.433, 7.676], [8.044, 2.943, 15.032], [8.811, 6.591, 7.895], [9.366, 3.856, 6.622], [3.839, 0.305, 6.32], [4.141, 7.926, 10.917], [5.399, 0.698, 6.717], [3.541, 1.348, 11.264], [7.296, 3.856, 10.735], [5.561, 4.075, 14.552], [3.072, 9.034, 13.397], [0.902, 3.762, 10.794], [8.509, 2.876, 11.048], [5.242, 8.067, 8.775], [10.385, 2.02, 13.886], [0.591, 4.648, 13.98], [3.756, 8.474, 9.346], [8.5, 3.417, 5.232], [6.584, 8.789, 8.152], [8.214, 2.314, 12.551], [0.79, 8.147, 12.008], [1.533, 9.385, 7.172], [3.312, 3.668, 7.465], [7.314, 9.8, 9.201], [7.449, 6.836, 15.196], [0.505, 9.265, 9.564], [5.182, 1.82, 7.907], [9.56, 9.523, 14.745], [7.683, 7.333, 17.612], [4.995, 1.649, 11.786], [1.046, 8.33, 8.35], [2.424, 9.832, 11.162], [8.363, 9.58, 24.233], [4.865, 0.516, 25.76], [2.576, 0.73, 21.109], [2.847, 1.068, 19.132], [1.177, 9.274, 22.12], [6.726, 5.657, 18.27], [8.023, 1.452, 21.006], [4.894, 9.309, 22.093], [8.206, 0.106, 19.617], [10.11, 5.448, 23.952], [1.358, 4.329, 24.237], [3.113, 0.192, 23.949], [3.111, 5.44, 23.942], [9.751, 9.353, 19.86], [10.113, 0.198, 23.941], [0.115, 4.199, 19.752], [1.821, 5.418, 20.276], [6.612, 6.916, 25.334], [1.36, 0.514, 25.762], [8.586, 5.068, 18.77], [5.036, 8.792, 18.301], [1.358, 2.956, 25.711], [2.645, 2.912, 19.694], [9.242, 0.875, 18.032], [4.857, 2.958, 25.715], [10.361, 4.601, 17.784], [3.11, 2.914, 23.755], [6.635, 9.324, 19.808], [6.714, 2.703, 21.663], [8.36, 5.768, 25.768], [6.324, 4.661, 20.171], [2.475, 7.344, 20.535], [1.842, 4.232, 21.956], [3.536, 9.555, 19.407], [10.111, 8.171, 23.754], [6.611, 8.169, 23.751], [6.63, 8.292, 21.605], [10.112, 6.918, 25.339], [4.862, 5.767, 25.756], [5.298, 6.91, 18.697], [10.113, 2.922, 23.754], [8.194, 4.138, 22.09], [3.113, 6.913, 25.33], [3.112, 8.166, 23.746], [10.113, 1.664, 25.335], [6.613, 0.197, 23.943], [6.613, 1.662, 25.339], [3.128, 2.618, 21.641], [8.158, 7.0, 21.039], [8.363, 0.515, 25.761], [1.362, 9.58, 24.233], [3.112, 1.663, 25.339], [9.98, 8.322, 21.528], [4.982, 1.937, 21.205], [8.361, 8.21, 25.707], [3.012, 9.008, 21.386], [4.861, 8.208, 25.704], [8.364, 2.956, 25.709], [4.861, 4.325, 24.236], [6.613, 5.444, 23.945], [8.362, 4.332, 24.239], [1.248, 0.634, 18.037], [3.876, 5.133, 20.067], [8.29, 9.374, 22.114], [1.364, 8.208, 25.705], [4.863, 9.579, 24.233], [4.408, 1.218, 17.864], [9.095, 5.223, 20.739], [1.364, 5.767, 25.763], [0.139, 2.662, 17.026], [6.607, 2.918, 23.758], [6.611, 4.351, 16.856], [3.077, 4.358, 13.547], [8.676, 8.596, 13.523], [2.099, 6.634, 13.622], [7.994, 8.518, 12.13], [7.745, 10.026, 11.771], [6.219, 10.171, 17.145], [3.94, 8.568, 16.741], [1.46, 8.254, 17.31], [1.282, 2.504, 11.678], [9.075, 8.618, 16.062], [0.03, 0.222, 15.981], [6.798, 1.616, 18.581], [5.083, 5.272, 20.939], [1.738, 5.142, 13.226], [4.907, 4.253, 22.11], [8.438, 7.168, 16.256], [5.372, 6.639, 21.496], [5.974, 1.93, 16.125], [9.626, 6.19, 16.507], [5.537, 9.015, 14.73], [1.399, 5.723, 18.188], [0.156, 6.419, 21.141], [5.894, 1.151, 17.476], [10.499, 1.125, 17.216], [8.65, 7.738, 11.087]]}, "structure_after_r2SCAN": {"cell_angstrom": [10.5, 10.5, 31.0], "elements": "O O Si O Si Si Si O O O O Si O O O O O O O Si O Si O Si O Si Si O O Si O Si O O O O O Si O O Si O Si Si O O Si O O O O Si Si O O O Si O Si O O O O O O O O Si O Si Si O Hf O O Hf O Hf O O Hf O Hf O O O O O Hf Hf O O Hf O O O O Hf O O Hf O O O O O O O Hf Hf O O O O Hf O Hf O Hf Hf O O Hf Hf Hf O O Hf O O Hf O Hf O O O O Hf O Hf O O O O O O O P O O O Ba O O O O P P O P O O O Ba O O P P O", "tags": "0111000110110110100101010110110110111100010001011111101100011000100111012211111112222121122112112121121111221221212222211222112122222111221121211111111111111111111111111", "positions_angstrom": [[1.367, 3.552, 9.263], [1.476, 5.056, 11.585], [6.807, 5.01, 9.734], [5.058, 3.149, 12.256], [2.68, 0.043, 7.468], [1.785, 3.06, 7.767], [7.221, 2.867, 6.152], [6.342, 7.99, 12.373], [0.01, 0.199, 11.904], [1.906, 1.447, 7.7], [5.993, 1.128, 10.75], [5.27, 6.989, 11.576], [5.672, 4.278, 8.855], [0.38, 8.711, 14.534], [4.82, 5.896, 12.724], [3.459, 10.0, 8.814], [4.71, 0.346, 12.985], [0.466, 3.497, 6.842], [2.461, 7.602, 8.794], [0.702, 1.41, 12.802], [6.526, 1.433, 5.751], [1.468, 8.166, 13.413], [8.234, 2.994, 7.504], [7.363, 0.343, 10.415], [9.153, 5.465, 6.774], [4.571, 4.35, 13.218], [6.3, 3.182, 15.606], [6.089, 9.77, 6.985], [8.453, 1.508, 10.141], [8.598, 1.785, 14.006], [8.081, 5.749, 9.093], [0.803, 9.497, 11.113], [2.033, 0.854, 13.492], [5.876, 3.805, 6.365], [8.356, 0.221, 14.424], [9.718, 3.787, 10.75], [6.017, 6.17, 10.478], [3.085, 0.068, 12.49], [10.291, 7.312, 8.087], [7.688, 7.738, 7.562], [4.943, 3.433, 7.676], [7.752, 2.749, 15.029], [8.811, 6.591, 7.895], [9.366, 3.856, 6.622], [3.839, 0.305, 6.32], [4.094, 7.908, 10.912], [5.399, 0.698, 6.717], [3.396, 1.378, 11.342], [7.233, 3.878, 10.775], [5.313, 3.97, 14.607], [2.864, 9.021, 13.466], [0.824, 3.737, 10.777], [8.428, 2.866, 11.05], [5.242, 8.067, 8.775], [10.206, 1.925, 13.961], [0.464, 4.603, 13.919], [3.756, 8.474, 9.346], [8.5, 3.417, 5.232], [6.584, 8.789, 8.152], [8.132, 2.282, 12.542], [0.655, 8.16, 12.018], [1.533, 9.385, 7.172], [3.312, 3.668, 7.465], [7.314, 9.8, 9.201], [7.212, 6.632, 14.991], [0.505, 9.265, 9.564], [5.182, 1.82, 7.907], [9.326, 9.382, 14.798], [7.156, 7.109, 17.418], [4.881, 1.586, 11.816], [1.046, 8.33, 8.35], [2.371, 9.805, 11.201], [7.846, 9.32, 24.251], [4.348, 0.256, 25.778], [2.083, 0.46, 21.085], [2.446, 0.844, 19.119], [0.684, 9.024, 22.143], [6.326, 5.454, 18.293], [7.522, 1.226, 21.036], [4.39, 9.044, 22.101], [7.737, -0.145, 19.673], [9.593, 5.188, 23.97], [0.841, 4.069, 24.255], [2.596, -0.068, 23.967], [2.594, 5.18, 23.96], [9.273, 9.092, 19.89], [9.596, -0.063, 23.959], [-0.376, 3.937, 19.8], [1.348, 5.186, 20.314], [6.095, 6.656, 25.352], [0.843, 0.254, 25.78], [8.176, 5.02, 18.863], [4.601, 8.548, 18.294], [0.841, 2.696, 25.73], [2.204, 2.666, 19.721], [8.786, 0.573, 18.052], [4.34, 2.698, 25.733], [9.885, 4.368, 17.856], [2.593, 2.654, 23.773], [6.18, 9.067, 19.813], [6.205, 2.468, 21.679], [7.842, 5.508, 25.786], [5.824, 4.379, 20.162], [1.99, 7.134, 20.5], [1.342, 3.977, 21.972], [3.107, 9.329, 19.382], [9.594, 7.911, 23.773], [6.094, 7.909, 23.769], [6.136, 8.042, 21.625], [9.595, 6.658, 25.358], [4.345, 5.506, 25.775], [4.899, 6.686, 18.766], [9.596, 2.661, 23.772], [7.678, 3.895, 22.12], [2.595, 6.653, 25.348], [2.595, 7.906, 23.764], [9.596, 1.404, 25.353], [6.096, -0.063, 23.962], [6.096, 1.402, 25.357], [2.616, 2.337, 21.668], [7.692, 6.753, 21.119], [7.846, 0.255, 25.779], [0.844, 9.32, 24.251], [2.595, 1.403, 25.358], [9.486, 8.082, 21.568], [4.478, 1.673, 21.223], [7.844, 7.95, 25.725], [2.514, 8.794, 21.373], [4.344, 7.948, 25.722], [7.847, 2.696, 25.727], [4.344, 4.065, 24.254], [6.096, 5.184, 23.963], [7.845, 4.072, 24.257], [0.8, 0.421, 18.11], [3.388, 4.917, 20.076], [7.782, 9.148, 22.123], [0.847, 7.948, 25.724], [4.346, 9.319, 24.251], [3.977, 1.045, 17.803], [8.658, 4.992, 20.834], [0.847, 5.507, 25.781], [-0.353, 2.416, 17.084], [6.09, 2.658, 23.776], [6.37, 4.112, 16.905], [2.951, 4.333, 13.484], [8.544, 8.492, 13.516], [1.964, 6.6, 13.599], [7.881, 8.466, 12.125], [7.68, 9.983, 11.773], [5.743, 9.942, 17.094], [3.543, 8.222, 16.735], [1.049, 7.971, 17.342], [1.138, 2.529, 11.756], [8.77, 8.383, 16.042], [-0.336, -0.009, 16.042], [6.355, 1.339, 18.581], [4.602, 5.014, 20.939], [1.611, 5.116, 13.18], [4.399, 4.004, 22.114], [8.074, 6.945, 16.156], [4.916, 6.366, 21.514], [5.639, 1.742, 16.118], [9.211, 5.954, 16.537], [5.198, 8.717, 14.735], [0.935, 5.452, 18.234], [-0.292, 6.19, 21.197], [5.468, 0.924, 17.442], [10.054, 0.884, 17.284], [8.523, 7.678, 11.081]]}, "run_times": ["melt and quench of 2 cells with the learned potential PET-MAD, 64 runs (169 atoms): 2,009 to 7,471 s each on 4 vCPUs (AMD EPYC, Intel Xeon).", "r²SCAN relaxation, 128 runs (169 atoms): 152 to 1,384 s each on 16 vCPUs (AMD EPYC, Intel Xeon).", "HSE06 single point, 4 runs (169 atoms): 619 to 763 s each on 16 vCPUs (AMD EPYC)."]}